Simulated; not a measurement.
{"formula": "Y2Ti4Zn3N3", "space_group": "C2/c", "property": "relaxed structure and formation energy", "method": {"name": "r²SCAN", "program": "dft", "known_error": "On compounds other than oxides and halides in our tests, it missed measured formation enthalpies by 0.06 eV per atom and volumes by 1.6% on average. Its competing phases and elements may have used any of our builds. Put on one zero, their energies agreed within 0.13 meV per atom in nine of ten, but about one magnetic run in fifty ended in another state."}, "notes": ["A learned potential took the relaxation's first steps, and DFT finished it. No distortion of lower symmetry was looked for, except any that an order of spins or orbitals brings, so the crystal may be unstable against one.", "The hull is built from a list of measured and predicted phases of these elements, in the same method. Most of those were relaxed by a learned potential and then loosely by DFT, which in a few left the potential's cell as it was.", "In our tests the cohesive energies of 22 transition metals missed by 0.4 eV per atom on average, and a compound carries its elements' errors in proportion.", "The states at the Fermi level are averaged over about 0.1 eV.", "A label such as Ti1 counts that element's sites, in the structure's order.", "Our list of phases has no other structure of this formula, so none was compared."], "structure": {"cell": {"a": 9.354, "b": 5.415, "c": 13.98, "beta": 102.95}, "sites": [["Y", "8f", 0.0428, 0.0816, 0.8841], ["Ti", "8f", 0.1086, 0.4081, 0.0773], ["Ti", "8f", 0.2286, 0.4199, 0.4227], ["Zn", "4e", 0, 0.4263, 0.25], ["Zn", "8f", 0.2448, 0.1608, 0.2506], ["N", "4c", 0.25, 0.25, 0], ["N", "8f", 0.0863, 0.2588, 0.5001]], "relaxed_in": "r²SCAN", "before_relaxation": {"source": "a calculated one from the Open Quantum Materials Database", "space_group": "C2/c", "cell": {"a": 9.396, "b": 5.433, "c": 13.981, "beta": 102.96}, "sites": [["Y", "8f", 0.0428, 0.0816, 0.8843], ["Ti", "8f", 0.1086, 0.4083, 0.0771], ["Ti", "8f", 0.2285, 0.4199, 0.4228], ["Zn", "4e", 0, 0.4257, 0.25], ["Zn", "8f", 0.2451, 0.1604, 0.2506], ["N", "4c", 0.25, 0.25, 0], ["N", "8f", 0.0859, 0.2574, 0.5]]}}, "values": {"formation_energy_eV_per_atom": -1.199, "energy_above_hull_meV_per_atom": 15, "cohesive_energy_eV_per_atom": 5.01, "band_gap_eV": 0.0, "states_at_fermi_level_per_eV_per_atom": 0.39, "unenhanced_sommerfeld_coefficient_mJ_per_K2_per_mol_of_atoms": 0.91, "density_g_per_cm3": 5.85, "volume_Å3_per_atom": 14.38, "magnetic_order": "none", "dimensions_of_bonding": 3, "is_polar": false, "nearest_neighbours_Å": {"Ti–N": 2.06, "Y–N": 2.41, "Zn–Zn": 2.7}, "neighbours": {"Y": "3 N (1 at 2.41, 1 at 2.42 and 1 at 2.43 Å), 8 Ti at 3.10 to 3.21 Å, 6 Zn at 3.20 to 3.33 Å and 2 Y at 3.62 and 3.65 Å", "Ti1 and Ti2": "3 N at 2.06 to 2.09 Å, 5 Ti at 2.80 to 3.16 Å, 3 Zn at 2.81 to 2.84 Å and 4 Y at 3.10 to 3.21 Å", "Zn1 and Zn2": "4 Zn at 2.70 to 2.71 Å, 4 Ti at 2.81 to 2.84 Å and 4 Y at 3.20 to 3.33 Å", "N1 and N2": "4 Ti at 2.06 to 2.09 Å and 2 Y at 2.41 to 2.43 Å [NTi₄Y₂ octahedron, angles 85 to 99°]"}, "lowest_mixture_of_other_formulas": [{"formula": "YZn2", "space_group": "Imma", "share_of_atoms": 0.375, "formation_energy_eV_per_atom": -0.453, "structure_is_by_analogy": true}, {"formula": "Ti2N", "space_group": "P4_2/mnm", "share_of_atoms": 0.312, "formation_energy_eV_per_atom": -1.458, "structure_is_from": "the Materials Project"}, {"formula": "Ti6N5", "space_group": "C2/m", "share_of_atoms": 0.229, "formation_energy_eV_per_atom": -1.854, "structure_is_from": "Alexandria"}, {"formula": "YN", "space_group": "Fm-3m", "share_of_atoms": 0.083, "formation_energy_eV_per_atom": -1.959, "structure_is_from": "the Materials Project"}], "energy_above_that_mixture_meV_per_atom": 15}, "notes_on_the_results": {"notes": ["Through its 3 N, Y shares edges with 1 Y and 2 Ti, and corners with 1 Y (Y–N–Y 180°) and 8 Ti. Through its 3 N, each Ti shares edges with 1 Y and 2 Ti, and corners with 4 Y and 5 Ti (Ti–N–Ti 95 to 180°). That count leaves out Zn.", "The formation energy is relative to hcp Y (ferromagnetic in r²SCAN, unlike the real metal; the moments lower that metal by about 40 meV per Y atom), ω-Ti (lower in r²SCAN than its usual form), hcp Zn and N₂ molecules.", "No lower state came from starting with parallel or opposed spins."]}, "run_times": {"relaxation_and_ground_state": ["The learned potential PET-MAD, first guess at the structure, which DFT may not use (24 atoms): 15 s on 4 vCPUs (AMD EPYC).", "r²SCAN single point (24 atoms, 30 k-points, spin-polarised): 31 s on 4 vCPUs (AMD EPYC).", "r²SCAN single point, 11 runs: from 9 s (24 atoms, 96 k-points, light settings) to 29 s (24 atoms, 96 k-points, spin-polarised, light settings) on 16 vCPUs (AMD EPYC), summing to 3.8 min.", "r²SCAN relaxation, 2 runs (24 atoms): 17 s (120 k-points, 5 steps) and 39 s (300 k-points, 4 steps) on 16 vCPUs (AMD EPYC).", "r²SCAN single point with band energies (24 atoms, 144 k-points, bands at 164 k-points): 43 s on 16 vCPUs (AMD EPYC).", "Together these used 90 vCPU-minutes."]}}